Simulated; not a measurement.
{"formula": "SrGa3Al", "space_group": "I4mm", "property": "plasma frequency and Fermi velocity", "method": {"name": "r²SCAN", "program": "The DFT code and BoltzTraP2 26.3.1", "known_error": "In our tests on 28 metals, its plasma frequencies missed the measured ones by 13% in the median and were mostly too high, most of all in the magnets Fe and FeSn, at 1.7 and 2.6 times the measured."}, "notes": ["The sums over the Fermi surface are at 300 K, without spin–orbit coupling. The plasma frequency is Drude's, unscreened. All electrons are taken to have one mean free path λ, which isn't calculated. Correlations that make electrons heavier are left out."], "caution": "Some of these results are doubtful; see the notes after them.", "structure": {"cell": {"a": 4.452, "c": 10.747}, "sites": [["Sr", "2a", 0, 0, 0], ["Ga", "2a", 0, 0, 0.3875], ["Ga", "4b", 0, 0.5, 0.2544], ["Al", "2a", 0, 0, 0.6244]], "relaxed_in": "r²SCAN", "starting_structure": "a calculated one from the Alexandria database"}, "values": {"plasma_frequency_eV": 4.56, "rms_fermi_velocity_1e5_m_per_s": 9.21, "resistivity_times_mean_free_path_1e-16_ohm_m2": 23.3, "lowest_plasma_frequency_eV": 2.78, "highest_plasma_frequency_eV": 5.22, "resistivity_times_mean_free_path_along_best_axis_1e-16_ohm_m2": 18.3, "resistivity_times_mean_free_path_along_worst_axis_1e-16_ohm_m2": 51.5}, "ground_state": {"method": "r²SCAN", "program": "dft", "energy_above_hull_meV_per_atom": 29, "magnetic_order": "none"}, "notes_on_the_results": {"notes": ["The plasma frequency is 5.22 eV in the ab plane and 2.78 along c, with a root mean square of 4.56. On their own k-mesh, these sums have 0.20 states per eV and atom at the Fermi level.", "The resistivity times λ is 18.3 × 10⁻¹⁶ Ω m² in the ab plane and 51.5 along c, with a harmonic mean of 23.3.", "A check of the slopes at some points suggests that the interpolation makes the plasma frequency about 5% too low."]}, "run_times": {"this_property": ["r²SCAN single point with band energies, 7 runs (5 atoms, 400 k-points): from 15 s (bands at 89 k-points) to 31 s (bands at 320 k-points) on 4 vCPUs (AMD EPYC), summing to 2.9 min.", "r²SCAN single point with band energies, 6 runs (5 atoms, 400 k-points): from 9 s (bands at 444 k-points) to 38 s (bands at 2,968 k-points) on 16 vCPUs (AMD EPYC), summing to 2.3 min.", "BoltzTraP2, band interpolation and Boltzmann transport, 5 runs (5 atoms, 4 bands): from 9 s (89 irreducible k-points) to 68 s (3,053 irreducible k-points) on 4 vCPUs (Intel Xeon), summing to 1.9 min.", "BoltzTraP2, band interpolation and Boltzmann transport (5 atoms, 4 bands, 8,905 irreducible k-points): 7.0 min on 32 vCPUs (AMD EPYC).", "Together these used 4.7 vCPU-hours."]}}